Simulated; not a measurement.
{"material": "amorphous Ta₄₀Si₃₉Hf₂₁ oxide", "nominal_atomic_percent": {"Hf": 6.56, "O": 68.75, "Si": 12.19, "Ta": 12.5}, "how_its_cells_were_made": "The learned potential PET-MAD-S 1.6 cooled 6 melts of about 99 atoms (starting temperature 4300 to 4500 K) at 95 to 99 K/ps, with its pressure corrected to DFT's, to 45% of their starting temperature, and then to 300 K in a few ps. VASP, in r²SCAN+rVV10 without spin, then relaxed each glass's atoms and volume at 0 K. Springs kept the hot anions from pairing. So fast a quench leaves more disorder than a real glass has, and the composition may really crystallise or unmix.", "cell": "Number 6 of 6. One cell's values scatter about the glass's.", "atoms_in_the_cell": {"Hf": 7, "O": 68, "Si": 12, "Ta": 12}, "structure": {"method": "A learned potential's quench, last relaxed in r²SCAN+rVV10 by our DFT code.", "cubic_cell_side_angstrom": 11.308, "positions_angstrom": {"Hf": [[0.75, 8.27, 6.85], [6.07, 5.26, 3.95], [11.04, 2.33, 11.13], [10.68, 1.28, 5.1], [0.29, 4.45, 5.18], [3.06, 2.28, 4.86], [1.33, 9.87, 3.29]], "O": [[3.24, 7.96, 0.03], [3.35, 2.92, 6.76], [6.42, 10.82, 8.44], [1.46, 0.99, 0.07], [6.9, 2.73, 1.38], [6.39, 5.14, 5.84], [4.6, 3.43, 0.37], [1.42, 8.57, 4.89], [5.58, 5.01, 1.86], [4.04, 10.66, 7.41], [0.24, 3.98, 0.75], [10.17, 0.55, 0.87], [0.29, 2.63, 9.16], [6.96, 4.68, 10.9], [2.04, 5.05, 4.44], [7.28, 0.43, 11.16], [9.38, 2.5, 2.54], [5.45, 6.79, 10.47], [0.78, 3.97, 7.04], [4.35, 0.92, 9.94], [7.58, 0.44, 2.72], [2.67, 11.15, 2.76], [2.73, 2.61, 1.8], [0.09, 11.09, 4.12], [4.48, 0.67, 1.08], [3.14, 7.76, 8.74], [6.71, 8.51, 7.05], [10.87, 0.27, 9.64], [8.01, 7.16, 10.85], [5.37, 9.42, 10.75], [8.54, 6.59, 6.3], [7.24, 5.92, 8.7], [2.56, 0.52, 5.64], [10.0, 6.62, 1.15], [0.93, 6.61, 11.24], [2.87, 5.17, 8.36], [9.41, 7.49, 4.01], [1.47, 10.01, 7.33], [5.17, 10.25, 2.9], [4.36, 3.93, 3.86], [10.64, 4.81, 3.17], [6.73, 7.31, 3.75], [4.87, 9.04, 5.27], [4.29, 6.58, 4.04], [3.08, 8.47, 3.08], [4.88, 6.56, 7.29], [2.43, 6.92, 6.36], [2.43, 5.39, 1.71], [6.45, 11.27, 5.41], [10.86, 1.04, 7.03], [2.69, 3.02, 9.99], [8.26, 8.44, 1.83], [7.89, 4.56, 3.48], [9.84, 3.32, 4.97], [8.85, 0.66, 4.97], [7.84, 9.58, 4.16], [0.93, 6.95, 2.95], [1.07, 2.56, 4.61], [10.21, 8.66, 6.32], [9.11, 2.57, 11.12], [0.41, 9.65, 1.57], [1.24, 9.63, 10.31], [9.79, 9.03, 11.09], [1.91, 1.06, 8.15], [0.57, 7.43, 8.64], [5.37, 7.88, 1.58], [11.12, 6.38, 5.71], [4.47, 1.37, 3.76]], "Si": [[9.33, 3.83, 3.46], [6.12, 3.94, 0.72], [9.77, 7.3, 5.58], [7.67, 11.2, 4.25], [0.24, 1.13, 8.46], [9.06, 7.79, 0.58], [8.1, 8.19, 3.41], [4.23, 0.25, 2.64], [6.91, 6.16, 10.26], [4.83, 8.0, 0.07], [3.35, 6.57, 7.68], [2.53, 11.19, 7.11]], "Ta": [[0.35, 5.74, 1.53], [2.19, 3.42, 8.14], [3.18, 1.75, 0.0], [4.94, 8.45, 3.38], [8.32, 1.47, 1.21], [5.84, 11.11, 10.16], [6.78, 6.57, 7.03], [3.7, 4.16, 2.07], [2.35, 6.93, 4.27], [11.08, 10.38, 11.3], [5.7, 10.07, 6.64], [1.74, 7.85, 10.09]]}}, "density": {"method": "The volume that VASP's r²SCAN+rVV10 gave after the learned potential's quench.", "known_error": "It was 4% from the measured density (root mean square) in 45 oxide glasses and dense films.", "g_per_cm3": 5.56}, "thermal_conductivity": {"method": "Calculated by the harmonic theory of Allen and Feldman, in r²SCAN+rVV10 without spin, by our plane-wave PAW DFT code. That relaxed the cell's atoms again at its volume, to 0.003 eV/Å, and found its force constants by perturbation theory, at 500 eV and Γ. They were interpolated to 4×4×4 wavevectors, with the long-ranged forces of the Born charges. A mode's diffusivity sums its couplings to the others by the heat flux, and we gave that sum's delta function a Gaussian's standard deviation of 1.2 meV, which is four spacings of the lower half of the modes. The modes have Bose–Einstein statistics, and the structure is frozen at every temperature. Anharmonicity, the long free paths of sound waves, any electrons' heat and a film's interfaces are left out.", "known_error": "It usually reads low, and it failed its check on films. For about 55 bulk oxide glasses at room temperature, it gave a median 0.8 of the measured value, and 0.65 to 1.1 for eight in ten. About a quarter of those were measured as diffusivities, which we multiplied by our own heat capacities. For 19 oxide and nitride films the median was 0.8 too, but that range was 0.5 to 1.6, and it predicted the changes between one laboratory's films no better than assuming none. In–Zn and In–Ga–Zn oxides read 0.45 to 0.75, and no oxide of Hf or Zr could be checked. Other temperatures are nearly unchecked, and the cold values can be much lower still, as Si₃N₄'s was at 100 K.", "at_300_k_w_per_m_k": 0.606, "along_x_y_and_z_at_300_k_w_per_m_k": [0.602, 0.574, 0.64], "by_temperature_w_per_m_k": {"100 K": 0.337, "150 K": 0.439, "200 K": 0.51, "250 K": 0.564, "300 K": 0.606, "400 K": 0.664, "500 K": 0.701, "600 K": 0.725}}, "dielectric_response": {"method": "Perturbation theory in r²SCAN+rVV10 by our DFT code, on a shifted 2×2×2 mesh, with the ions' part from the harmonic modes at Γ. One soft mode can dominate that part in a cell.", "known_error": "These weren't themselves checked against measurements. In 356 oxide cells both constants were a median 2% above those of a method in VASP, whose static constant erred by about 25% against measured oxides. That one was 1.6 to 1.8 times too high for five of nine films with much La or Zr, and only 0.4 to 0.6 of the four highest measured constants, those of Nb₂O₅, SrTa₂O₆, LaLuO₃ and a bismuth borate.", "electronic_dielectric_constant": 3.27, "static_dielectric_constant": 10.3, "mean_born_charges_e": {"Hf": 4.79, "O": -2.16, "Si": 3.71, "Ta": 5.75}}, "run_times": ["r²SCAN+rVV10 relaxation, perturbation theory with a field and Allen–Feldman sums in our DFT code (99 atoms): 604 s on 16 vCPUs (AMD EPYC)."]}